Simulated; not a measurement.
{"formula": "RbNp2Cl8", "space_group": "P-1", "property": "plasma frequency and Fermi velocity", "method": {"name": "r²SCAN+U (U = 1 eV on Np)", "program": "The DFT code and BoltzTraP2 26.3.1", "known_error": "In our tests on 28 metals, its plasma frequencies missed the measured ones by 13% in the median and were mostly too high, most of all in the magnets Fe and FeSn, at 1.7 and 2.6 times the measured."}, "notes": ["BoltzTraP2 interpolated the bands from 2858 irreducible k-points. The sums over the Fermi surface are at 300 K, without spin–orbit coupling. The plasma frequency is Drude's, unscreened. All electrons are taken to have one mean free path λ, which isn't calculated. Correlations that make electrons heavier are left out.", "In reality an actinide's 5f bands are much changed by spin–orbit coupling and by correlation, which are left out, so these figures are only a rough guide wherever those bands reach the Fermi level.", "These figures depend on the U, and this method can leave a real Mott insulator metallic.", "These are the figures of the magnetic order that is given, and can change much with that order.", "The remaining notes are on the crystal's structure and ground state.", "The ground state's moments on neptunium are the spins alone, without the orbital moments that spin–orbit coupling brings. The real moments on neptunium, and their order, may be quite different, or they may vanish.", "An order of f orbitals can distort a crystal far more here than it really does.", "r²SCAN+U can choose the wrong magnetic order, or give one to a crystal that really has none."], "caution": "Some of these results are doubtful; see the notes after them.", "structure": {"cell": {"a": 5.479, "b": 7.408, "c": 7.906, "alpha": 112.44, "beta": 94.07, "gamma": 96.25}, "sites": [["Rb", "1a", 0, 0, 0], ["Np", "2i", 0.4895, 0.673, 0.3172], ["Cl", "2i", 0.0079, 0.7048, 0.2308], ["Cl", "2i", 0.2244, 0.3871, 0.4124], ["Cl", "2i", 0.3705, 0.9395, 0.6501], ["Cl", "2i", 0.4645, 0.6902, 0.9536]], "relaxed_in": "r²SCAN+U (U = 1 eV on Np)", "starting_structure": "a calculated one from the Open Quantum Materials Database"}, "values": {"plasma_frequency_eV": 0.38, "rms_fermi_velocity_1e5_m_per_s": 0.62, "resistivity_times_mean_free_path_1e-16_ohm_m2": 226, "lowest_plasma_frequency_eV": 0.15, "highest_plasma_frequency_eV": 0.62, "resistivity_times_mean_free_path_along_best_axis_1e-16_ohm_m2": 89.4, "resistivity_times_mean_free_path_along_worst_axis_1e-16_ohm_m2": null, "spin_polarisation_of_current_percent": 100}, "ground_state": {"method": "r²SCAN+U", "program": "dft", "energy_above_hull_meV_per_atom": 25, "magnetic_order": "ferromagnetic", "kind_of_order_is_decided_in_this_method": false}, "notes_on_the_results": {"notes": ["The plasma frequency is 0.62 eV at 6° from b, 0.17 at 17° from [10−1] and 0.15 at 21° from [111], with a root mean square of 0.38.", "The resistivity times λ is 89.4 × 10⁻¹⁶ Ω m² at 4° from b, 888 at 14° from [10−1] and 1100 at 23° from [111], with a harmonic mean of 226. A product of over 999 isn't given as a value, since it is only rough, and the k-mesh's noise can make it far too low.", "The mean plasma frequency is 0.38 eV for the majority spin and 0.00 eV for the minority spin, which add in squares. In these sums the two spins have 0.38 and 0.00 states per eV and atom. With one relaxation time, the current's spin polarisation is 100%, in favour of the majority spin.", "A plasma frequency under 0.2 eV may be mostly the k-mesh's noise.", "The remaining notes are on the crystal's structure and ground state.", "The crystal's relaxation began in space group C2/m with 11 atoms in the primitive cell, and didn't keep that symmetry.", "The magnetic order is undecided, since the lowest states are too close to rank with confidence.", "The ground state's Fermi level lies about 0.2 eV above a gap of about 0.6 eV, with 1 electron between them for every 11 atoms, and about 0.2 eV below a gap of about 1.6 eV, with 1 hole between them for every 11 atoms.", "The crystal comes out as a metal with its U, which suits insulators: a U favours moments, and an order of charges or orbitals that would open a gap can be missed.", "Spin–orbit coupling takes the ground state's density of states at the Fermi level from 0.45 to 0.54 per eV per atom."]}, "run_times": {"this_property": ["r²SCAN+U single point with band energies, 12 runs (11 atoms, 360 k-points, spin-polarised): from 88 s (bands at 320 k-points) to 5.1 min (bands at 379 k-points) on 16 vCPUs, summing to 38 min.", "BoltzTraP2, band interpolation and Boltzmann transport, 4 runs (11 atoms, 2 bands): from 2 s (136 irreducible k-points) to 34 s (2,858 irreducible k-points) on 4 vCPUs, summing to 43 s.", "Together these used 10 vCPU-hours."]}}